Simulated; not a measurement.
{"formula": "TaNbNiPd", "space_group": "P4mm", "property": "relaxed structure and formation energy", "method": {"name": "r²SCAN", "program": "dft", "known_error": "On alloys and other crystals with few anions or none in our tests, it missed measured formation enthalpies by 0.05 eV per atom and volumes by 1.5% on average. Its competing phases and elements may have used any of our builds. Put on one zero, their energies agreed within 0.13 meV per atom in nine of ten, but about one magnetic run in fifty ended in another state."}, "notes": ["A learned potential took the relaxation's first steps, and DFT finished it. No distortion of lower symmetry was looked for, except any that an order of spins or orbitals brings, so the crystal may be unstable against one.", "The values with spin–orbit coupling rest on a further run, with no atom moved. All the others leave it out.", "The hull is built from a list of measured and predicted phases of these elements, in the same method. Most of those were relaxed by a learned potential and then loosely by DFT, which in a few left the potential's cell as it was.", "In our tests the cohesive energies of 22 transition metals missed by 0.4 eV per atom on average, and a compound carries its elements' errors in proportion.", "The states at the Fermi level are averaged over about 0.1 eV.", "Our list of phases has no other structure of this formula, so none was compared."], "structure": {"cell": {"a": 3.209, "c": 5.989}, "sites": [["Ta", "1a", 0, 0, 0], ["Nb", "1b", 0.5, 0.5, 0.3014], ["Ni", "1b", 0.5, 0.5, 0.7986], ["Pd", "1a", 0, 0, 0.5482]], "relaxed_in": "r²SCAN", "before_relaxation": {"source": "a calculated one from the Alexandria database", "space_group": "P4mm", "cell": {"a": 3.231, "c": 6.055}, "sites": [["Ta", "1a", 0, 0, 0], ["Nb", "1b", 0.5, 0.5, 0.2989], ["Ni", "1b", 0.5, 0.5, 0.798], ["Pd", "1a", 0, 0, 0.548]]}}, "values": {"formation_energy_eV_per_atom": -0.255, "energy_above_hull_meV_per_atom": 60, "cohesive_energy_eV_per_atom": 6.04, "band_gap_eV": 0.0, "states_at_fermi_level_per_eV_per_atom": 0.53, "unenhanced_sommerfeld_coefficient_mJ_per_K2_per_mol_of_atoms": 1.26, "density_g_per_cm3": 11.82, "volume_Å3_per_atom": 15.42, "magnetic_order": "none", "formation_energy_with_spin_orbit_eV_per_atom": -0.259, "band_gap_with_spin_orbit_eV": 0.0, "states_at_fermi_level_with_spin_orbit_per_eV_per_atom": 0.54, "dimensions_of_bonding": 3, "is_polar": true, "nearest_neighbours_Å": {"Ta–Ni": 2.57, "Nb–Pd": 2.71, "Ta–Pd": 2.71}, "neighbours": {"Ta": "4 Ni at 2.57 Å, 2 Pd at 2.71 and 3.28 Å, 4 Nb at 2.90 Å and 4 Ta at 3.21 Å", "Nb": "4 Pd at 2.71 Å, 4 Ta at 2.90 Å, 2 Ni at 2.98 and 3.01 Å and 4 Nb at 3.21 Å", "Ni": "4 Ta at 2.57 Å, 4 Pd at 2.72 Å and 2 Nb at 2.98 and 3.01 Å", "Pd": "2 Ta at 2.71 and 3.28 Å, 4 Nb at 2.71 Å, 4 Ni at 2.72 Å and 4 Pd at 3.21 Å"}, "shortest_distances_of_other_pairs_Å": {"Ni–Ni": 3.21}, "lowest_mixture_of_other_formulas": [{"formula": "NbPd2", "space_group": "Immm", "share_of_atoms": 0.375, "formation_energy_eV_per_atom": -0.436, "structure_is_from": "the Materials Project"}, {"formula": "Ta2Ni", "space_group": "I4/mcm", "share_of_atoms": 0.3, "formation_energy_eV_per_atom": -0.253, "structure_is_from": "the Materials Project"}, {"formula": "TaNb6Ni6", "space_group": "R-3m", "share_of_atoms": 0.244, "formation_energy_eV_per_atom": -0.224, "structure_is_by_analogy": true}, {"formula": "Ta5Nb2Ni6", "space_group": "R-3m", "share_of_atoms": 0.081, "formation_energy_eV_per_atom": -0.262, "structure_is_by_analogy": true}], "energy_above_that_mixture_meV_per_atom": 60}, "notes_on_the_results": {"notes": ["The formation energy is relative to bcc Ta, bcc Nb, ferromagnetic fcc Ni and fcc Pd (ferromagnetic in r²SCAN, unlike the real metal; the moments lower that metal by about 10 meV per Pd atom).", "No lower state came from starting with parallel or opposed spins."]}, "run_times": {"relaxation_and_ground_state": ["The learned potential PET-OMat, first guess at the structure, which DFT may not use (4 atoms): 8 s on 4 vCPUs (AMD EPYC).", "r²SCAN single point, 10 runs: from 5 s (4 atoms, 486 k-points, light settings) to 25 s (8 atoms, 256 k-points, spin-polarised, light settings) on 4 vCPUs, summing to 1.8 min.", "r²SCAN relaxation (4 atoms, 576 k-points, 6 steps): 14 s on 4 vCPUs (AMD EPYC).", "r²SCAN relaxation (4 atoms, 3,388 k-points, 5 steps): 12 s on 16 vCPUs (AMD EPYC).", "r²SCAN single point with band energies (4 atoms, 720 k-points, bands at 300 k-points): 13 s on 4 vCPUs (Intel Xeon).", "r²SCAN single point with density of states (4 atoms, 2,250 k-points): 17 s on 4 vCPUs (Intel Xeon).", "r²SCAN+SOC single point with density of states (4 atoms, 2,250 k-points): 50 s on 16 vCPUs (Intel Xeon).", "Together these used 27 vCPU-minutes."]}}